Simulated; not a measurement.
{"material": "amorphous SiO₂/largely crystalline HfO₂ with an oxide layer of Mg, at 10.9×10¹⁴ cations/cm²", "family": "thinner and thicker dipole layers between amorphous silica and largely crystalline hafnia", "design": {"dopant": "Mg", "codopant": null, "share": 50, "cations": 12}, "added_cations_1e14_per_cm2": {"Mg": 10.88}, "method": "Learned potentials made this structure. NEP89 quenched the two films, and PET-MAD relaxed them, and then, with every mass set to 25 u, melted the middle of the stack at 5000 K, held it at 3200 K for 4.5 ps, cooled it to 1400 K in 9 ps and then to 100 K, and relaxed it. r²SCAN at 500 eV (PAW, Γ point, dipole correction) then relaxed it for up to 12 steps, towards 0.12 eV/Å. Atoms tagged 0 stayed where the potentials put them, and those tagged 2 moved as one body. The undoped stacks' and crystalline oxides' values were calculated beforehand in the DFT code, with the same PAW files. A threshold shift is the vacuum step of a blank, which is the same stack with a layer of HfO₂, less this stack's. The blank's layer has as many cations as this one. What HSE06 adds to the blank is taken from a blank with eight. No cell was tested for whether bonds still join the silica to the hafnia.", "check_against_measurements": "At this dose the method failed its check. With La, Al and Y, mean shifts from the blank were 0.37 V off, where predicting no shift gives 0.29, though the three came out in the measured order. From the stack with no layer, which wasn't the check's zero, they were 0.20 V off. The measured values were interpolated or scaled from other doses, and the other elements and quantities are unchecked at this one. Measured with Mg alone, in other stacks: −0.2 V (Ritzenthaler et al., ICICDT 2015) and −0.5 V (Sato et al., VLSI Symposium 2008), both at unknown doses.", "limits": "There is no silicon channel, gate metal or fixed charge, and the layer was put at the interface by hand. The potentials have no explicit long-range electrostatics. PET-MAD's energies favour large dipoles more than r²SCAN's do, so it probably exaggerates differences between layers. The slab's free faces can set its gap. The melt's height is fixed by an assumed volume for each oxide, which the added thickness mostly repeats.", "note": "This is one small glass. Its step scatters from glass to glass by 0.6 to 1.2 V, depending on the layer, so only the mean of many is a prediction. A state's shares are as the DFT code divides it among the atoms, and another division would give other shares.", "zero_of_the_shifts": "The blank only adds HfO₂ to HfO₂, which should shift nothing, yet its vacuum step lies 0.41 ± 0.05 V from that of the stack with no layer, for an unknown cause. So the zero of these shifts is unsure by about that much, and those from the blank were mostly more negative than the measured ones.", "threshold_shift_of_all_cells_V": {"mean": -0.498, "standard_error": 0.091, "cells": 128, "mean_from_the_stack_with_no_layer": -0.088}, "r2SCAN": {"vacuum_step_hafnia_less_silica_eV": 0.883, "slab_gap_eV": 3.194, "highest_filled_state_shares": {"Si": 0.0, "O": 0.95, "Hf": 0.04, "Mg": 0.0}, "lowest_empty_state_shares": {"Si": 0.29, "O": 0.67, "Hf": 0.0, "Mg": 0.04}, "threshold_shift_V": -2.854, "largest_force_left_eV_per_angstrom": 0.106, "dopants": {"Mg": {"effective_coordination_number": 4.44, "oxygen_bond_angstrom": 2.046, "share_of_its_oxygens_on_Si": 0.41, "share_of_its_oxygens_on_Hf": 0.72}}, "Si_O_Si_bridges": 40, "oxygens_on_one_Si": 15, "O_O_bonds": 0}, "structure_from_the_learned_potentials": {"cell_angstrom": [10.5, 10.5, 29.0], "elements": "Si O Si O O Si Si O Si O O O O Si O Si O O O O Si O Si O O Si Si Si O O O O Si O O Si O O O Si O O O Si O Si O O O O O O O Si Si O O O O O O O Si Si Si O Si O O Si O O O Hf O O O Hf Hf O Hf O O O O O O O O O O Hf O O O Hf O O O Hf O O O O O Hf O O O Hf O Hf O Hf Hf O Hf O O O O O Hf Hf O Hf Hf O O O Hf O Hf Hf O O Hf O O O Hf O Hf Hf O Mg O O O O Mg Mg Mg Mg Mg O O Mg Mg O O Mg O Mg O Mg O Mg", "tags": "000011000110111111111010000111101010110101001101010011001110000000001100122111212212122122211111112122112221221221221211122211112212211221222111111111111111111111111111", "positions_angstrom": [[4.75, 7.036, 8.785], [2.42, 5.132, 6.039], [0.911, 1.338, 6.304], [9.968, 1.146, 5.535], [8.041, 9.645, 11.381], [7.174, 5.507, 9.494], [4.015, 5.354, 6.417], [6.361, 6.863, 8.995], [9.177, 10.267, 5.968], [10.166, 7.173, 9.735], [5.934, 0.661, 11.938], [8.077, 5.046, 8.137], [2.531, 3.981, 15.915], [2.958, 8.297, 11.029], [6.178, 4.596, 10.334], [9.69, 6.534, 11.141], [10.341, 6.057, 14.61], [2.947, 3.988, 13.228], [2.963, 4.435, 10.479], [3.761, 9.627, 11.476], [2.573, 4.988, 9.067], [4.184, 5.686, 8.025], [9.905, 4.738, 13.814], [8.884, 2.545, 8.25], [4.571, 6.675, 5.628], [6.017, 2.934, 6.392], [1.333, 4.062, 6.632], [9.21, 9.27, 12.441], [10.428, 5.332, 12.006], [5.994, 9.361, 14.215], [1.846, 8.799, 9.873], [9.097, 10.41, 7.608], [10.097, 1.27, 11.554], [2.568, 8.235, 5.648], [3.591, 1.771, 11.976], [8.727, 3.839, 7.276], [9.834, 7.78, 12.182], [7.185, 1.098, 9.728], [7.56, 3.459, 6.187], [7.225, 8.331, 14.312], [10.188, 4.301, 6.639], [4.595, 0.888, 9.679], [1.618, 2.688, 5.798], [0.97, 7.788, 9.0], [1.849, 6.38, 8.904], [7.393, 0.655, 11.272], [4.386, 8.223, 7.724], [10.394, 10.38, 12.407], [6.209, 0.022, 7.644], [9.944, 0.766, 10.014], [0.701, 8.116, 7.466], [10.209, 9.089, 5.447], [0.77, 2.309, 11.776], [3.605, 4.274, 14.708], [6.171, 10.5, 6.014], [0.667, 1.459, 7.904], [8.184, 6.005, 10.794], [6.81, 4.611, 15.97], [4.033, 7.319, 10.188], [5.818, 1.536, 5.552], [7.659, 10.104, 5.438], [1.819, 3.884, 8.154], [4.148, 8.184, 6.102], [5.887, 1.155, 8.753], [1.2, 8.951, 6.162], [4.926, 4.071, 5.999], [9.696, 1.158, 8.494], [5.078, 9.391, 5.512], [8.522, 1.639, 11.95], [4.418, 0.592, 11.303], [1.77, 10.483, 6.174], [5.759, 2.565, 7.962], [3.84, 5.682, 18.612], [4.303, 2.624, 23.138], [0.303, 9.628, 21.55], [4.376, 8.151, 19.342], [4.282, 5.706, 14.868], [5.698, 9.695, 19.488], [6.969, 7.874, 22.035], [1.771, 9.84, 17.887], [4.306, 6.123, 23.137], [3.16, 0.875, 23.56], [6.461, 4.442, 19.77], [5.602, 7.873, 23.507], [9.137, 6.141, 17.817], [0.305, 6.126, 21.549], [5.553, 9.627, 21.551], [9.314, 4.066, 19.382], [0.35, 4.374, 23.504], [8.079, 2.624, 21.746], [8.081, 6.125, 21.744], [2.442, 4.395, 18.009], [1.32, 7.92, 19.89], [6.942, 7.936, 19.863], [1.254, 2.558, 17.732], [5.471, 6.387, 19.465], [6.932, 1.278, 15.532], [9.501, 0.911, 18.881], [8.409, 4.375, 23.557], [7.93, 4.49, 17.934], [5.55, 2.626, 21.551], [3.161, 7.876, 23.559], [1.393, 6.135, 17.7], [6.546, 6.265, 17.789], [0.3, 2.624, 21.547], [9.555, 2.624, 23.134], [3.159, 4.375, 23.562], [9.808, 8.741, 17.87], [5.601, 4.374, 23.507], [9.558, 9.624, 23.138], [6.825, 0.893, 20.012], [9.554, 6.124, 23.135], [0.353, 0.876, 23.506], [6.709, 3.128, 14.679], [1.718, 4.375, 22.034], [2.831, 9.626, 21.747], [5.53, 9.844, 16.113], [5.554, 6.124, 21.55], [4.763, 8.042, 16.484], [5.95, 3.758, 12.957], [1.487, 4.262, 19.825], [8.412, 0.877, 23.562], [4.305, 9.625, 23.136], [6.968, 0.875, 22.036], [9.864, 0.694, 16.064], [8.227, 1.207, 17.196], [5.859, 6.48, 15.835], [8.599, 9.086, 13.895], [2.828, 2.626, 21.749], [2.832, 6.124, 21.747], [5.527, 2.439, 19.42], [5.601, 0.876, 23.509], [1.718, 0.874, 22.032], [0.324, 9.623, 19.324], [0.914, 8.41, 15.26], [8.08, 9.625, 21.754], [1.72, 7.875, 22.033], [4.396, 0.688, 19.548], [8.411, 7.872, 23.561], [0.352, 7.876, 23.506], [6.967, 4.375, 22.033], [0.343, 3.482, 14.076], [1.022, 10.16, 16.06], [0.1, 2.542, 19.428], [1.882, 1.242, 15.101], [2.714, 7.502, 18.487], [6.797, 6.864, 13.73], [7.414, 7.955, 15.899], [6.825, 9.951, 17.708], [9.014, 3.098, 16.756], [0.316, 2.603, 15.895], [2.085, 2.013, 13.324], [0.979, 7.384, 13.642], [4.487, 3.635, 11.715], [8.008, 7.861, 17.901], [4.008, 0.368, 16.705], [1.429, 0.901, 19.957], [3.44, 2.113, 16.221], [2.829, 0.943, 18.533], [4.662, 3.029, 15.033], [6.889, 2.569, 17.994], [1.511, 4.149, 11.886], [8.366, 4.356, 13.629], [10.491, 6.979, 16.55], [2.24, 7.506, 12.185], [0.065, 5.863, 19.405], [3.89, 2.852, 18.198], [7.026, 5.272, 12.448]]}, "structure_after_r2SCAN": {"cell_angstrom": [10.5, 10.5, 29.0], "elements": "Si O Si O O Si Si O Si O O O O Si O Si O O O O Si O Si O O Si Si Si O O O O Si O O Si O O O Si O O O Si O Si O O O O O O O Si Si O O O O O O O Si Si Si O Si O O Si O O O Hf O O O Hf Hf O Hf O O O O O O O O O O Hf O O O Hf O O O Hf O O O O O Hf O O O Hf O Hf O Hf Hf O Hf O O O O O Hf Hf O Hf Hf O O O Hf O Hf Hf O O Hf O O O Hf O Hf Hf O Mg O O O O Mg Mg Mg Mg Mg O O Mg Mg O O Mg O Mg O Mg O Mg", "tags": "000011000110111111111010000111101010110101001101010011001110000000001100122111212212122122211111112122112221221221221211122211112212211221222111111111111111111111111111", "positions_angstrom": [[4.75, 7.036, 8.785], [2.42, 5.132, 6.039], [0.911, 1.338, 6.304], [9.968, 1.146, 5.535], [8.05, 9.71, 11.219], [7.16, 5.507, 9.478], [4.015, 5.354, 6.417], [6.361, 6.863, 8.995], [9.177, 10.267, 5.968], [10.131, 7.264, 9.717], [5.963, 0.714, 11.86], [8.077, 5.046, 8.137], [2.349, 4.263, 15.754], [2.962, 8.29, 10.999], [6.155, 4.596, 10.288], [9.603, 6.634, 11.102], [10.217, 6.251, 14.494], [2.867, 3.935, 13.164], [2.878, 4.428, 10.526], [3.814, 9.582, 11.444], [2.516, 4.975, 9.118], [4.184, 5.686, 8.025], [9.742, 4.964, 13.676], [8.884, 2.545, 8.25], [4.571, 6.675, 5.628], [6.017, 2.934, 6.392], [1.333, 4.062, 6.632], [9.113, 9.333, 12.385], [10.324, 5.423, 11.934], [5.647, 9.592, 13.954], [1.889, 8.808, 9.814], [9.097, 10.41, 7.608], [10.101, 1.275, 11.545], [2.568, 8.235, 5.648], [3.59, 1.699, 11.966], [8.727, 3.839, 7.276], [9.714, 7.843, 12.171], [7.211, 1.168, 9.672], [7.56, 3.459, 6.187], [6.893, 8.589, 14.062], [10.188, 4.301, 6.639], [4.594, 0.852, 9.653], [1.618, 2.688, 5.798], [0.97, 7.788, 9.0], [1.799, 6.357, 8.897], [7.415, 0.723, 11.208], [4.386, 8.223, 7.724], [10.352, 10.385, 12.399], [6.209, 0.022, 7.644], [9.969, 0.772, 10.002], [0.701, 8.116, 7.466], [10.209, 9.089, 5.447], [0.799, 2.273, 11.765], [3.476, 4.454, 14.599], [6.171, 10.5, 6.014], [0.667, 1.459, 7.904], [8.121, 6.094, 10.739], [6.466, 5.027, 15.794], [4.014, 7.283, 10.176], [5.818, 1.536, 5.552], [7.659, 10.104, 5.438], [1.819, 3.884, 8.154], [4.148, 8.184, 6.102], [5.887, 1.155, 8.753], [1.2, 8.951, 6.162], [4.926, 4.071, 5.999], [9.696, 1.158, 8.494], [5.078, 9.391, 5.512], [8.538, 1.695, 11.9], [4.445, 0.554, 11.282], [1.77, 10.483, 6.174], [5.759, 2.565, 7.962], [3.547, 6.02, 18.334], [4.0, 2.988, 22.904], [-0.0, 9.992, 21.316], [4.048, 8.517, 19.104], [4.018, 5.951, 14.558], [5.37, 10.053, 19.268], [6.666, 8.238, 21.801], [1.524, 10.145, 17.691], [4.002, 6.487, 22.903], [2.857, 1.239, 23.326], [6.155, 4.802, 19.502], [5.299, 8.237, 23.274], [8.802, 6.534, 17.617], [0.002, 6.49, 21.315], [5.25, 9.991, 21.317], [8.969, 4.347, 19.02], [0.047, 4.738, 23.27], [7.776, 2.988, 21.512], [7.778, 6.488, 21.51], [2.11, 4.737, 17.785], [0.991, 8.265, 19.634], [6.613, 8.304, 19.65], [0.792, 3.03, 17.47], [5.133, 6.758, 19.244], [6.61, 1.406, 15.388], [9.219, 1.249, 18.664], [8.106, 4.738, 23.323], [7.532, 4.878, 17.686], [5.247, 2.989, 21.317], [2.858, 8.239, 23.325], [1.078, 6.474, 17.474], [6.218, 6.668, 17.58], [-0.003, 2.987, 21.313], [9.251, 2.987, 22.9], [2.855, 4.739, 23.328], [9.581, 9.187, 17.517], [5.297, 4.737, 23.273], [9.254, 9.987, 22.904], [6.548, 1.259, 19.732], [9.251, 6.487, 22.901], [0.05, 1.239, 23.273], [6.614, 3.367, 14.723], [1.415, 4.738, 21.8], [2.528, 9.989, 21.513], [5.316, 10.152, 15.897], [5.25, 6.488, 21.316], [4.386, 8.376, 16.256], [5.846, 3.854, 12.94], [1.151, 4.625, 19.609], [8.108, 1.24, 23.328], [4.002, 9.989, 22.902], [6.665, 1.238, 21.802], [9.465, 1.036, 15.847], [7.868, 1.474, 17.076], [5.486, 6.828, 15.633], [8.324, 9.304, 13.753], [2.525, 2.989, 21.515], [2.529, 6.487, 21.514], [5.206, 2.789, 19.21], [5.298, 1.24, 23.275], [1.414, 1.238, 21.798], [0.05, 9.99, 19.122], [0.629, 8.665, 15.072], [7.777, 9.989, 21.52], [1.416, 8.238, 21.799], [4.098, 1.055, 19.503], [8.108, 8.236, 23.327], [0.049, 8.24, 23.272], [6.664, 4.738, 21.799], [0.178, 3.699, 13.88], [0.543, 10.362, 15.963], [-0.201, 2.907, 19.221], [1.642, 1.366, 15.074], [2.408, 7.882, 18.195], [6.532, 7.118, 13.484], [7.03, 8.29, 15.67], [6.599, 10.187, 17.521], [8.463, 3.403, 16.25], [-0.093, 2.839, 15.674], [2.122, 1.94, 13.278], [0.99, 7.505, 13.623], [4.36, 3.594, 11.769], [7.7, 8.262, 17.668], [3.917, 0.693, 16.722], [1.133, 1.239, 19.703], [3.206, 2.376, 16.154], [2.612, 1.176, 18.386], [4.535, 3.274, 15.056], [6.524, 2.921, 17.712], [1.331, 4.149, 12.015], [8.198, 4.638, 13.537], [10.177, 7.255, 16.33], [2.174, 7.522, 12.119], [-0.233, 6.223, 19.173], [3.496, 3.137, 18.074], [6.806, 5.426, 12.384]]}, "run_times": ["melt and quench of 2 cells with the learned potential PET-MAD, 64 runs (168 atoms): 2,048 to 5,435 s each on 4 vCPUs (AMD EPYC, Intel Xeon).", "r²SCAN relaxation, 128 runs (168 atoms): 111 to 1,016 s each on 16 vCPUs (AMD EPYC, Intel Xeon).", "HSE06 single point, 4 runs (168 atoms): 385 to 671 s each on 16 vCPUs (AMD EPYC, Intel Xeon)."]}